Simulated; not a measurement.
{"series": "Crystals in Immm with 2 Al, 2 Ge and 1+2 X in the primitive cell: Hall coefficients", "what_changes": "the element X, and at times its site or the structure's type", "about": "These values are gathered from the members' own records, and the series may have further members that aren't given here. A pair of members is compared in the methods that have both. The methods disagree on it if two put it in opposite orders, each by more than any stated margin, and it's otherwise too close to tell if one is within that margin. Signs are counted likewise. A percentage is null where the mean size is within the margin. Agreement between methods doesn't show that they're right.", "quantities": [{"quantity": "the mean weak-field Hall coefficient at 295 K, for equal mean free paths, in 1e-10 m³/C", "methods_and_checks": ["Plane-wave PAW DFT, on perfect crystals at zero pressure, some of which may really be disordered, or stable only at another pressure or temperature. The main method is r²SCAN. Every method takes the main one's 0 K lattice. The transport is semiclassical, and the scattering isn't calculated: all states are assumed to have equal paths. The mean is a third of the Hall tensor's trace, and is negative for electrons. Our Hall coefficients missed their lab check, which was fixed beforehand for equal paths. In 15 nonmagnetic compounds at room temperature, two of them silicides and none an aluminide, the main method's differed from the measured ones by a median 59%, with one sign wrong, and 5 of 14 elements' signs were wrong too. For equal times the compounds' differed by 57%, with no sign wrong. With the phonons' own scattering they differed by 39%, with no sign wrong, in the 14 that gave a value. Most of the measurements are of films or were read off figures, and three doubtful ones were left out. Other studies of three of our worst misses, which we looked for only afterwards, differ from those used by up to tenfold and lie nearer to ours, so these figures may overstate our errors up to twofold."], "members": [{"member": "Ca3Al2Ge2 (Immm)", "note": "For a field along at least one axis, the Hall coefficient's sign depends on the scattering. In r²SCAN its ρλ differs 13-fold between directions, so a polycrystal's Hall coefficient can lie far from this mean.", "r²SCAN": 2.42, "PBEsol": 2.24, "LAK": 2.35, "HSE06": 2.23, "r²SCAN with spin–orbit coupling": 2.42}, {"member": "Sr3Al2Ge2 (Immm)", "note": "In r²SCAN its ρλ differs 18-fold between directions, so a polycrystal's Hall coefficient can lie far from this mean. In LAK and HSE06 the Hall tensor's terms change sharply with energy, which our row of energies may not resolve, so at 295 K it may be 10% off or more.", "r²SCAN": 2.1, "PBEsol": -2.99, "LAK": 1.28, "HSE06": 1.12, "r²SCAN with spin–orbit coupling": 2.1}, {"member": "Ba3Al2Ge2 (Immm)", "note": "For a field along at least one axis, the Hall coefficient's sign depends on the scattering. In r²SCAN its ρλ differs 19-fold between directions, so a polycrystal's Hall coefficient can lie far from this mean.", "r²SCAN": 3.67, "PBEsol": 10.5, "LAK": -0.55, "HSE06": -0.377, "r²SCAN with spin–orbit coupling": 3.41}], "agreement": {"margin": 0.05, "all methods": {"on_each_member's_sign": {"agree": 1, "disagree": 2}, "on_each_pair's_order": {"agree": 1, "disagree": 2}}, "PBEsol against r²SCAN": {"on_each_member's_sign": {"agree": 2, "disagree": 1}, "on_each_pair's_order": {"agree": 3, "disagree": 0}, "mean_difference": 0.52, "mean_absolute_difference_as_percent_of_the_mean_size": 147.7, "mean_absolute_difference_in_changes_between_members_as_percent_of_their_mean_size": 759.2}, "LAK against r²SCAN": {"on_each_member's_sign": {"agree": 2, "disagree": 1}, "on_each_pair's_order": {"agree": 1, "disagree": 2}, "mean_difference": -1.7, "mean_absolute_difference_as_percent_of_the_mean_size": 62.4, "mean_absolute_difference_in_changes_between_members_as_percent_of_their_mean_size": 264.3}, "HSE06 against r²SCAN": {"on_each_member's_sign": {"agree": 2, "disagree": 1}, "on_each_pair's_order": {"agree": 1, "disagree": 2}, "mean_difference": -1.74, "mean_absolute_difference_as_percent_of_the_mean_size": 63.7, "mean_absolute_difference_in_changes_between_members_as_percent_of_their_mean_size": 245.7}, "r²SCAN with spin–orbit coupling against r²SCAN": {"on_each_member's_sign": {"agree": 3, "disagree": 0}, "on_each_pair's_order": {"agree": 3, "disagree": 0}, "mean_difference": -0.0867, "mean_absolute_difference_as_percent_of_the_mean_size": 3.2, "mean_absolute_difference_in_changes_between_members_as_percent_of_their_mean_size": 16.6}}}, {"quantity": "the mean weak-field Hall coefficient at 295 K, for equal relaxation times, in 1e-10 m³/C", "methods_and_checks": ["Plane-wave PAW DFT, on perfect crystals at zero pressure, some of which may really be disordered, or stable only at another pressure or temperature. The main method is r²SCAN. Every method takes the main one's 0 K lattice. The transport is semiclassical, and the scattering isn't calculated: all states are assumed to have equal times. The mean is a third of the Hall tensor's trace, and is negative for electrons. Our Hall coefficients missed their lab check, which was fixed beforehand for equal paths. In 15 nonmagnetic compounds at room temperature, two of them silicides and none an aluminide, the main method's differed from the measured ones by a median 59%, with one sign wrong, and 5 of 14 elements' signs were wrong too. For equal times the compounds' differed by 57%, with no sign wrong. With the phonons' own scattering they differed by 39%, with no sign wrong, in the 14 that gave a value. Most of the measurements are of films or were read off figures, and three doubtful ones were left out. Other studies of three of our worst misses, which we looked for only afterwards, differ from those used by up to tenfold and lie nearer to ours, so these figures may overstate our errors up to twofold."], "members": [{"member": "Ca3Al2Ge2 (Immm)", "note": "For a field along at least one axis, the Hall coefficient's sign depends on the scattering. In r²SCAN its ρλ differs 13-fold between directions, so a polycrystal's Hall coefficient can lie far from this mean.", "r²SCAN": 2.32, "PBEsol": 1.92, "LAK": 2.71, "HSE06": 1.87, "r²SCAN with spin–orbit coupling": 2.29}, {"member": "Sr3Al2Ge2 (Immm)", "note": "In r²SCAN its ρλ differs 18-fold between directions, so a polycrystal's Hall coefficient can lie far from this mean. In LAK and HSE06 the Hall tensor's terms change sharply with energy, which our row of energies may not resolve, so at 295 K it may be 10% off or more.", "r²SCAN": 4.8, "PBEsol": 2.36, "LAK": 6.11, "HSE06": 4.14, "r²SCAN with spin–orbit coupling": 4.79}, {"member": "Ba3Al2Ge2 (Immm)", "note": "For a field along at least one axis, the Hall coefficient's sign depends on the scattering. In r²SCAN its ρλ differs 19-fold between directions, so a polycrystal's Hall coefficient can lie far from this mean.", "r²SCAN": 14.2, "PBEsol": 14.7, "LAK": 13.7, "HSE06": 12.8, "r²SCAN with spin–orbit coupling": 14.0}], "agreement": {"margin": 0.05, "all methods": {"on_each_member's_sign": {"agree": 3, "disagree": 0}, "on_each_pair's_order": {"agree": 3, "disagree": 0}}, "PBEsol against r²SCAN": {"on_each_member's_sign": {"agree": 3, "disagree": 0}, "on_each_pair's_order": {"agree": 3, "disagree": 0}, "mean_difference": -0.78, "mean_absolute_difference_as_percent_of_the_mean_size": 15.7, "mean_absolute_difference_in_changes_between_members_as_percent_of_their_mean_size": 24.7}, "LAK against r²SCAN": {"on_each_member's_sign": {"agree": 3, "disagree": 0}, "on_each_pair's_order": {"agree": 3, "disagree": 0}, "mean_difference": 0.4, "mean_absolute_difference_as_percent_of_the_mean_size": 10.3, "mean_absolute_difference_in_changes_between_members_as_percent_of_their_mean_size": 15.2}, "HSE06 against r²SCAN": {"on_each_member's_sign": {"agree": 3, "disagree": 0}, "on_each_pair's_order": {"agree": 3, "disagree": 0}, "mean_difference": -0.837, "mean_absolute_difference_as_percent_of_the_mean_size": 11.8, "mean_absolute_difference_in_changes_between_members_as_percent_of_their_mean_size": 8.0}, "r²SCAN with spin–orbit coupling against r²SCAN": {"on_each_member's_sign": {"agree": 3, "disagree": 0}, "on_each_pair's_order": {"agree": 3, "disagree": 0}, "mean_difference": -0.08, "mean_absolute_difference_as_percent_of_the_mean_size": 1.1, "mean_absolute_difference_in_changes_between_members_as_percent_of_their_mean_size": 1.6}}}, {"quantity": "the transverse magnetoresistance at 295 K, in 10 T and for a path of 10 nm, in %", "methods_and_checks": ["Plane-wave PAW DFT, on perfect crystals at zero pressure, some of which may really be disordered, or stable only at another pressure or temperature. The main method is r²SCAN. Every method takes the main one's 0 K lattice. The transport is semiclassical, and the scattering isn't calculated: all states are assumed to have equal paths. It's a mean over three axes at right angles, and has no lab check."], "members": [{"member": "Ca3Al2Ge2 (Immm)", "r²SCAN": 0.63, "PBEsol": 0.88, "LAK": 0.51, "HSE06": 0.6, "r²SCAN with spin–orbit coupling": 0.6}, {"member": "Sr3Al2Ge2 (Immm)", "r²SCAN": 0.51, "PBEsol": 0.75, "LAK": 0.57, "HSE06": 0.57, "r²SCAN with spin–orbit coupling": 0.51}, {"member": "Ba3Al2Ge2 (Immm)", "r²SCAN": 1.0, "PBEsol": 1.4, "LAK": 0.94, "HSE06": 0.98, "r²SCAN with spin–orbit coupling": 1.0}], "agreement": {"margin": 0.01, "all methods": {"on_each_member's_sign": {"agree": 3, "disagree": 0}, "on_each_pair's_order": {"agree": 2, "disagree": 1}}, "PBEsol against r²SCAN": {"on_each_member's_sign": {"agree": 3, "disagree": 0}, "on_each_pair's_order": {"agree": 3, "disagree": 0}, "mean_difference": 0.297, "mean_absolute_difference_as_percent_of_the_mean_size": 41.6, "mean_absolute_difference_in_changes_between_members_as_percent_of_their_mean_size": 32.7}, "LAK against r²SCAN": {"on_each_member's_sign": {"agree": 3, "disagree": 0}, "on_each_pair's_order": {"agree": 2, "disagree": 1}, "mean_difference": -0.04, "mean_absolute_difference_as_percent_of_the_mean_size": 11.2, "mean_absolute_difference_in_changes_between_members_as_percent_of_their_mean_size": 36.7}, "HSE06 against r²SCAN": {"on_each_member's_sign": {"agree": 3, "disagree": 0}, "on_each_pair's_order": {"agree": 3, "disagree": 0}, "mean_difference": 0.00333, "mean_absolute_difference_as_percent_of_the_mean_size": 5.1, "mean_absolute_difference_in_changes_between_members_as_percent_of_their_mean_size": 18.4}, "r²SCAN with spin–orbit coupling against r²SCAN": {"on_each_member's_sign": {"agree": 3, "disagree": 0}, "on_each_pair's_order": {"agree": 3, "disagree": 0}, "mean_difference": -0.01, "mean_absolute_difference_as_percent_of_the_mean_size": 1.4, "mean_absolute_difference_in_changes_between_members_as_percent_of_their_mean_size": 6.1}}}]}